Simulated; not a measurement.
{"formula": "KAuTe", "space_group": "P6_3/mmc", "property": "Seebeck coefficient against doping and temperature", "of": {"carriers": "electrons"}, "method": {"name": "Boltzmann equation at a constant relaxation time, on HSE06's bands with spin–orbit coupling, as our own script fitted them to its levels and r²SCAN's", "program": "The DFT code and BoltzTraP2 26.3.1", "known_error": "In our tests on five undoped semimetals at 300 K, it had the wrong sign in two, and missed the measured coefficients by 8 to 79 μV/K, while it gave another, Fe₂VAl, a false gap of about 1 eV. In later tests with the DFT code on ScAs and WSi₂, whose bands overlap by over 1 eV, it had the right signs, and missed their small coefficients by up to 7 μV/K. In our tests on 16 doped crystals with gaps under 1 eV in r²SCAN, it missed 66 measured coefficients by 20 μV/K in the median, and nine in ten by under 70."}, "notes": ["BoltzTraP2 interpolated the bands from 141 k-points that symmetry leaves distinct, and misses further points near the edges by about 12 meV.", "The undoped values hang on the gap, and the coefficient above all on the assumption that electrons and holes have the same relaxation time.", "Each mass is that of one parabolic band with as many electrons and the same conductivity or Seebeck coefficient. Those are of the electrons alone, and count the undoped crystal's own among them.", "While one sign of carrier conducts, the coefficient depends on how the relaxation time changes with energy, and not on its length. The second set of values has scattering in proportion to the density of states, which in doped crystals missed measurements by more, nearly always falling short, and sometimes had the wrong sign.", "Doping only moves the Fermi level in the static crystal's bands, which is crude at 10²¹ per cm³. Phonon drag and polarons are left out, and whether the crystal can be so doped or so heated isn't calculated."], "caution": "Some of these results are doubtful; see the notes after them.", "structure": {"cell": {"a": 4.696, "c": 9.538}, "sites": [["K", "2a", 0, 0, 0], ["Au", "2c", "1/3", "2/3", 0.25], ["Te", "2d", "1/3", "2/3", 0.75]], "relaxed_in": "r²SCAN+rVV10", "starting_structure": "a measured one from the Crystallography Open Database"}, "values": {"seebeck_coefficient_microvolt_per_K": null}, "ground_state": {"method": "r²SCAN+rVV10", "program": "dft", "energy_above_hull_meV_per_atom": 0, "magnetic_order": "none"}, "notes_on_the_results": {"notes": ["The fit to HSE06's levels misses by more than our check allows. The interpolation misses further points near the edges by about 12 meV, which is more than our check allows. So the figures are only a guide, and aren't counted as this crystal's values.", "The bands are r²SCAN's, corrected by a fit to HSE06's own levels at 65 k-points. Near the edges the fit misses a point that is left out of it by about 47 meV, on average.", "The bands have a gap of 0.05 eV, against an overlap of 0.06 eV in r²SCAN with spin–orbit coupling. A narrow gap or an overlap can change much with the method, and these results with it.", "Within 0.3 eV of their bottom, the conduction bands have minima at a point near k = (0, 0, 0.21) (2 valleys). Here k is in the reciprocal axes of the conventional cell. Near the valence band's top the fit misses one of HSE06's own levels by 72 meV. Valleys with a barrier of under 15 meV between them count as one.", "If the real crystal has a gap, even HSE06 may leave it too narrow or closed, since the structure was relaxed without one, which can move the bonds that set it.", "The undoped crystal's own electrons and holes change the coefficient by 10 μV/K or more up to 10¹⁸ per cm³ at 300 K, up to 10¹⁹ at 600 K and up to 10¹⁹ at 900 K, and the second set's often at heavier doping and lower temperature too. Those values hang on the gap, and on giving electrons and holes the same relaxation time.", "A null Seebeck coefficient at one doping is where the Fermi level would lie over 0.5 eV beyond the gap, which wasn't calculated.", "The values without an axis are for grains of all orientations side by side. It can conduct under 5% as well along c as it does at best, so the coefficient there is of little use, and a few carriers of the other sign can set it.", "The highest power factor is sought among the dopings of 10¹⁷ to 10²¹ per cm³ that give the coefficient the carriers' own sign, and leave the Fermi level within 0.5 eV of the gap. At 300 K its coefficient is under 100 μV/K in size, so the carriers' own conduction of heat would leave a poor thermoelectric.", "The remaining notes are on the crystal's structure and ground state.", "The ground state's bands, in r²SCAN+rVV10, touch or overlap only slightly, and that functional can close a real gap."]}, "run_times": {"this_property": ["r²SCAN single point, 3 runs (6 atoms): from 6 s (75 k-points) to 13 s (726 k-points) on 4 vCPUs (AMD EPYC), summing to 28 s.", "r²SCAN single point with band energies, 3 runs (6 atoms, 324 k-points): from 9 s (bands at 20 k-points) to 19 s (bands at 114 k-points) on 4 vCPUs (AMD EPYC), summing to 38 s.", "r²SCAN single point with band energies (6 atoms, 324 k-points, bands at 330 k-points): 10 s on 16 vCPUs (AMD EPYC).", "r²SCAN+SOC single point with band energies, 6 runs (6 atoms, 405 k-points): from 11 s (bands at 30 k-points) to 17 s (bands at 46 k-points) on 16 vCPUs (AMD EPYC), summing to 80 s.", "Gaussian-process model of a hybrid's correction to the bands, 5 runs: 1 to 2 s each on 4 vCPUs (AMD EPYC), summing to 7 s.", "HSE06+SOC single point with band energies, 4 runs (6 atoms, 32 k-points, light settings): from 77 s to 2.0 min (both of those: bands at 13 k-points) on 16 vCPUs (AMD EPYC), summing to 6.6 min.", "BoltzTraP2, band interpolation and Boltzmann transport (6 atoms, 6 bands, 141 irreducible k-points): 10 s on 4 vCPUs (AMD EPYC).", "BoltzTraP2, band interpolation and search for valleys (6 atoms, 6 bands, 141 irreducible k-points): 12 s on 4 vCPUs (AMD EPYC).", "Together these used 2.3 vCPU-hours."]}}